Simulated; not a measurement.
{"formula": "NiCuAu2", "space_group": "Cmmm", "property": "Bader charges", "method": {"name": "r²SCAN, with Bader's analysis of the density", "program": "our DFT code", "known_error": "In our tests on over 100 crystals, our DFT code's and VASP's mean charges of an element differed by 0.01 e in the median, and by about 0.3 e at most, in perchlorates, where our DFT code's match a calculation with all the electrons."}, "notes": ["A Bader charge is not an oxidation state: in a salt it's usually smaller, and in an alloy it also counts how the atoms share the space.", "Our own script averages the atoms' charges, and gives any maximum of the density on a bond between two like atoms of a non-metal or metalloid to those atoms.", "Electrons between the atoms, as in an electride, count as an atom's unless the density has a maximum there.", "The values leave out spin–orbit coupling."], "caution": "The crystal's structure or ground state is in some doubt; see the notes after the results.", "structure": {"cell": {"a": 5.755, "b": 6.94, "c": 2.847}, "sites": [["Ni", "2a", 0, 0, 0], ["Cu", "2b", 0.5, 0, 0], ["Au", "4f", 0.25, 0.25, 0.5]], "relaxed_in": "r²SCAN", "starting_structure": "a calculated one from the Alexandria database"}, "values": {"mean_charges_e": {"Ni": 0.31, "Cu": 0.39, "Au": -0.35}, "mean_basin_volumes_Å3": {"Ni": 10.9, "Cu": 10.6, "Au": 17.6}}, "ground_state": {"method": "r²SCAN", "program": "our DFT code", "energy_above_hull_meV_per_atom": 62, "magnetic_order": "antiferromagnetic", "kind_of_order_is_decided_in_this_method": false}, "notes_on_the_results": {"notes": ["The remaining notes are on the crystal's structure and ground state.", "The magnetic order is undecided, since the lowest states are too close to rank with confidence. DFT often gives a metal weak moments that the real one lacks, so this one's may not be real."]}, "run_times": {"this_property": ["Our DFT code, r²SCAN single point with Bader charges (16 atoms, 960 k-points, spin-polarised): 2.7 min on 16 vCPUs (AMD EPYC)."]}}